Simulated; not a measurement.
{"formula": "Cu3WSe4", "space_group": "P-43m", "property": "band gap", "method": {"name": "HSE06, without phonons or spin–orbit coupling", "program": "dft", "known_error": "In our tests HSE06 and r²SCAN disagreed on which magnets are half-metals, as on Co₂MnSi and Co₂FeSi, and we have no test of one spin's gap against measurement."}, "notes": ["HSE06 exaggerates a metal's splitting of the spins, and can make a half-metal of one that really has no such gap, or no moments.", "The calculation keeps the crystal's symmetry, so it could miss a gap that needs orbitals or charges to order, or atoms to pair.", "Spin–orbit coupling, which is left out, can open a gap in a partly filled 4d or 5d shell.", "An atomic sphere holds only a third to three quarters of a 4d or 5d ion's spin.", "The remaining notes are on the crystal's structure and ground state.", "The magnetic orders were compared without spin–orbit coupling, which is strong on W, and can change which is lowest.", "r²SCAN can give a metal moments that are too large, or that the real one lacks, and can choose the wrong order."], "caution": "The crystal's structure or ground state is in some doubt; see the notes after the results.", "values": {"band_gap_eV": 0.0, "gap_of_one_spin_eV": 2.23, "sizes_of_the_largest_moments_within_atomic_spheres_μB": {"W": 0.55}}, "structure": {"cell": {"a": 5.631}, "sites": [["Cu", "3c", 0, 0.5, 0.5], ["W", "1b", 0.5, 0.5, 0.5], ["Se", "4e", 0.2514, 0.2514, 0.2514]], "relaxed_in": "r²SCAN", "starting_structure": "a calculated one from the Alexandria database"}, "ground_state": {"method": "r²SCAN", "program": "dft", "energy_above_hull_meV_per_atom": 76, "band_gap_eV": 0.0, "band_gap_with_spin_orbit_eV": 0.0, "magnetic_order": "ferromagnetic", "kind_of_order_is_decided_in_this_method": false}, "notes_on_the_results": {"notes": ["It is a half-metal in HSE06: the minority spin has a gap of 2.23 eV, with the Fermi level about 1.8 eV above the gap's lower edge.", "In r²SCAN it is a half-metal too.", "The remaining notes are on the crystal's structure and ground state.", "The magnetic order is undecided, since the lowest states are too close to rank with confidence."]}, "run_times": {"this_property": ["HSE06 single point with band energies, 2 runs (8 atoms, 108 k-points, bands at 6 k-points, spin-polarised): 4.9 to 6.3 min each on 16 vCPUs (AMD EPYC).", "PBEsol+U single point, 4 runs (8 atoms, 3×3×3 k-mesh, spin-polarised): 9 to 15 s each on 4 vCPUs (AMD EPYC), summing to 48 s.", "PBEsol+U search for the lowest filling of the orbitals (8 atoms, 3×3×3 k-mesh, spin-polarised, light settings): 1.8 min on 4 vCPUs (AMD EPYC).", "Together these used 3.2 vCPU-hours."]}}